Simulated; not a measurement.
{"formula": "Ba3Cu2", "space_group": "P-3m1", "property": "optical response and colour of a metal", "method": {"name": "r²SCAN", "program": "dft", "known_error": "In our tests on 21 metals, its reflectance near 633 nm missed the measured one by 4 percentage points in the median, but by 19 to 28 in copper, TiN and AuAl₂, and in an earlier test by 38 in VN."}, "notes": ["The spectrum is that of independent particles, without local fields or spin–orbit coupling. The free electrons' damping isn't calculated, but taken as 0.1 eV. The transitions between bands are smeared by 0.1 eV, and their lifetimes, which would smooth peaks and dips, are left out.", "A reflectance is a flat surface's at normal incidence, and the colour is that of its mirror reflection in daylight. They and ε are means over polarisations. The film is free-standing and has that mean ε, and the sunlight is AM1.5G. The sphere is far smaller than the wavelength, and a value for a range is a mean over photon energy. The dip is the lowest clear local minimum from 390 to 750 nm, and its place is only rough.", "r²SCAN puts the filled d bands of Cu too high, so any transitions from them begin too low, in a true metal by some tenths of an eV.", "The lowest plasmon is taken as the first energy at which ε₁ rises through zero with an ε₂ under 2, or under 5 if that zero is sharp. The strongest peak of energy loss can lie far higher."], "structure": {"cell": {"a": 5.542, "c": 6.829}, "sites": [["Ba", "1a", 0, 0, 0], ["Ba", "2d", "1/3", "2/3", 0.3241], ["Cu", "2d", "1/3", "2/3", 0.8287]], "relaxed_in": "r²SCAN", "starting_structure": "a guess, made by putting other elements into a known structure and scaling its cell"}, "values": {"unscreened_plasma_energy_of_free_electrons_eV": 3.2, "polarisation_of_plasmon_and_onset": "none, as they are those of the mean ε", "lowest_plasmon_eV": 7.88, "interband_onset_eV": null, "reflectance_percent": {"450 nm": 41, "550 nm": 24, "633 nm": 46, "650 nm": 49}, "permittivity_at_633_nm": {"ε1": -2.7, "ε2": 5.3}, "dip_in_reflectance": {"wavelength_nm": 530, "reflectance_percent": 21}, "interband_ε2": {"0.5 eV": 48, "0.75 eV": 33, "1 eV": 24, "1.25 eV": 17, "1.5 eV": 11, "2 eV": 5.1, "3 eV": 9.3, "5 eV": 3.0}, "plasmonic_quality_−ε1/ε2_at_633_nm": 0.51, "colour_CIELAB": {"L*": 62, "a*": 27, "b*": -11, "C*": 29}, "sunlight_absorbed_by_an_opaque_piece_percent": 46, "daylight_through_a_10_nm_film_percent": 63, "width_of_hyperbolic_range_eV": 0.0, "absorption_of_a_small_sphere_in_water_um2_per_um3": {"400 to 700 nm": 28, "700 to 1350 nm": 9.8}, "mean_interband_ε2_from_800_to_2500_nm": 25}, "ground_state": {"method": "r²SCAN", "program": "dft", "energy_above_hull_meV_per_atom": 113, "magnetic_order": "none"}, "notes_on_the_results": {"notes": ["The mean ε₁ first rises through zero at 2.22 eV, but with an ε₂ of 3.9 that is too damped to count as a plasmon. With such a loss a zero counts only if its width is under a fifth of its energy, and this one's width is 0.45 eV. The lowest zero that is sharp, or has little loss, is the plasmon at 7.88 eV. By axis, the lowest plasmons are: 7.89 eV (a zero at 2.20 eV is too damped) across c and 2.24 eV along c.", "Up to 8 eV, the mean ε₂ of the transitions between bands has a local peak of 11 at 2.8 eV. It is already over 1 at 0.3 eV, the lowest energy that is looked at, so no onset is given. A clear window, in which it stays under 1 just above the plasmon, is looked for only where the plasmon lies under 5 eV.", "At 633 nm, depending on the polarisation, it reflects 44% across c and 50% along c, a contrast of 6 points.", "Between 0.5 and 5 eV, a small sphere of it in water absorbs with its most prominent peak at 4.56 eV, where its cross-section for each volume is 126 μm² per μm³ and ε is −2.1 + 3.2i. The sphere's plasmon needs ε₁ near −3.5 and a small ε₂.", "The remaining notes are on the crystal's structure and ground state.", "Another structure of this formula, one built by analogy with a form of Ba₃Ag₂, in space group R-3, lies 42 meV per atom below the crystal."]}, "run_times": {"this_property": ["r²SCAN single point with independent-particle optics (5 atoms, 448 k-points, 99 bands, k·p interpolation between the k-points): 52 s on 4 vCPUs (AMD EPYC)."]}}